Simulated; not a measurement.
{"formula": "C4H5O4NS", "space_group": "P-1", "property": "electric field gradients and quadrupole couplings", "method": {"name": "r²SCAN+rVV10", "program": "dft", "known_error": "In our tests on 74 crystals, 83 quadrupole couplings of various elements lay typically 10% from the measured ones, and within 25% four times in five, though small ones can be far off."}, "notes": ["The gradients are for atoms at rest. Vzz is the tensor's principal value of largest size. A coupling is the size of eQVzz/h, for the isotope's tabulated quadrupole moment Q (Stone, IAEA, INDC(NDS)-0833, 2021). A site's number counts its element's sites in the structure's order.", "Our tests had no ²H, and no ¹⁴N in a molecule. Where water or a CH₃, NH₃ or NH₄ group turns, a measured coupling is an average, and can be far smaller.", "The remaining notes are on the crystal's structure and ground state.", "In a crystal of molecules, the gap in r²SCAN+rVV10 was typically 35 to 45% narrower than by G₀W₀ in our tests."], "caution": "Some of these results are doubtful; see the notes after them.", "values": {"sites": {"C1": {"Vzz_1e21_V_per_m2": 3.24, "asymmetry": 0.9}, "C2": {"Vzz_1e21_V_per_m2": -0.92, "asymmetry": 0.75}, "C3": {"Vzz_1e21_V_per_m2": -4.84, "asymmetry": 0.13}, "C4": {"Vzz_1e21_V_per_m2": 1.28, "asymmetry": 0.29}, "H1": {"Vzz_1e21_V_per_m2": 2.15, "asymmetry": 0.29, "isotope": "2H", "quadrupole_coupling_size_MHz": 0.149, "highest_NQR_line_MHz": 0.122}, "H2": {"Vzz_1e21_V_per_m2": 2.71, "asymmetry": 0.04, "isotope": "2H", "quadrupole_coupling_size_MHz": 0.187, "highest_NQR_line_MHz": 0.142}, "H3": {"Vzz_1e21_V_per_m2": 2.88, "asymmetry": 0.08, "isotope": "2H", "quadrupole_coupling_size_MHz": 0.199, "highest_NQR_line_MHz": 0.153}, "H4": {"Vzz_1e21_V_per_m2": 2.81, "asymmetry": 0.05, "isotope": "2H", "quadrupole_coupling_size_MHz": 0.194, "highest_NQR_line_MHz": 0.148}, "H5": {"Vzz_1e21_V_per_m2": 2.72, "asymmetry": 0.04, "isotope": "2H", "quadrupole_coupling_size_MHz": 0.188, "highest_NQR_line_MHz": 0.143}, "O1": {"Vzz_1e21_V_per_m2": -13.6, "asymmetry": 0.41, "isotope": "17O", "quadrupole_coupling_size_MHz": 8.43, "highest_NQR_line_MHz": 2.45}, "O2": {"Vzz_1e21_V_per_m2": 12.0, "asymmetry": 0.33, "isotope": "17O", "quadrupole_coupling_size_MHz": 7.42, "highest_NQR_line_MHz": 2.18}, "O3": {"Vzz_1e21_V_per_m2": 15.9, "asymmetry": 0.7, "isotope": "17O", "quadrupole_coupling_size_MHz": 9.83, "highest_NQR_line_MHz": 2.73}, "O4": {"Vzz_1e21_V_per_m2": 11.3, "asymmetry": 0.17, "isotope": "17O", "quadrupole_coupling_size_MHz": 7.02, "highest_NQR_line_MHz": 2.09}, "N": {"Vzz_1e21_V_per_m2": -8.71, "asymmetry": 0.56, "Vzz_axis": "at 84° to the line to its nearest atom, an H", "isotope": "14N", "quadrupole_coupling_size_MHz": 4.3, "highest_NQR_line_MHz": 3.83}, "S": {"Vzz_1e21_V_per_m2": 6.83, "asymmetry": 1.0, "isotope": "33S", "quadrupole_coupling_size_MHz": 11.5, "highest_NQR_line_MHz": 6.61}}}, "structure": {"cell": {"a": 6.135, "b": 7.371, "c": 7.602, "alpha": 61.88, "beta": 74.1, "gamma": 77.75}, "sites": [["C", "2i", 0.1378, 0.2514, 0.2685], ["C", "2i", 0.2183, 0.4475, 0.1167], ["C", "2i", 0.2676, 0.5863, 0.1644], ["C", "2i", 0.3187, 0.8005, 0.0256], ["H", "2i", 0.0744, 0.0635, 0.5858], ["H", "2i", 0.1872, 0.9077, 0.0666], ["H", "2i", 0.2184, 0.4902, 0.9598], ["H", "2i", 0.3247, 0.8319, 0.8697], ["H", "2i", 0.4803, 0.8254, 0.0413], ["O", "2i", 0.0515, 0.1405, 0.2304], ["O", "2i", 0.2414, 0.2822, 0.7165], ["O", "2i", 0.2674, 0.5387, 0.3635], ["O", "2i", 0.4467, 0.7608, 0.5509], ["N", "2i", 0.149, 0.1957, 0.4671], ["S", "2i", 0.3207, 0.2994, 0.5155]], "relaxed_in": "r²SCAN+rVV10", "starting_structure": "a measured one from the Crystallography Open Database"}, "ground_state": {"method": "r²SCAN+rVV10", "program": "dft", "energy_above_hull_meV_per_atom": 266, "magnetic_order": "none"}, "notes_on_the_results": {"notes": ["By Löwdin's projections, N's p orbital along the axis of Vzz holds 1.67 electrons, and the two across it 1.28 each on average. These counts move charge from anions to cations, so they compare only between sites with like neighbours, and to about 0.03 electron. In our tests such counts followed large changes of a gradient, but not always those of about 10%.", "Where the asymmetry is near 1, Vzz's sign and axis say little.", "The remaining notes are on the crystal's structure and ground state.", "Its volume ends 6% smaller than in the measured structure from which it began. The calculation leaves out thermal and zero-point expansion."]}, "run_times": {"this_property": ["r²SCAN+rVV10 single point with electric field gradients (30 atoms, 140 k-points): 12 s on 16 vCPUs (AMD EPYC).", "r²SCAN+rVV10 single point (30 atoms, 140 k-points): 19 s on 16 vCPUs (AMD EPYC).", "Together these used 8.3 vCPU-minutes."]}}